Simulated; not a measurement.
{"formula": "Ca5Ga2Al", "space_group": "I4/mcm", "property": "plasma frequency and Fermi velocity", "method": {"name": "r²SCAN", "program": "The DFT code and BoltzTraP2 26.3.1", "known_error": "In our tests on 28 metals, its plasma frequencies missed the measured ones by 13% in the median and were mostly too high, most of all in the magnets Fe and FeSn, at 1.7 and 2.6 times the measured."}, "notes": ["BoltzTraP2 interpolated the bands from 301 irreducible k-points. The sums over the Fermi surface are at 300 K, without spin–orbit coupling. The plasma frequency is Drude's, unscreened. All electrons are taken to have one mean free path λ, which isn't calculated. Correlations that make electrons heavier are left out.", "These are the figures of the magnetic order that is given, and can change much with that order."], "caution": "The crystal's structure or ground state is in some doubt; see the notes after the results.", "structure": {"cell": {"a": 8.008, "c": 14.913}, "sites": [["Ca", "4c", 0, 0, 0], ["Ca", "16l", 0.1789, 0.6789, 0.1416], ["Ga", "8h", 0.3916, 0.8916, 0], ["Al", "4a", 0, 0, 0.25]], "relaxed_in": "r²SCAN", "starting_structure": "a calculated one from the Alexandria database"}, "values": {"plasma_frequency_eV": 2.31, "rms_fermi_velocity_1e5_m_per_s": 3.37, "resistivity_times_mean_free_path_1e-16_ohm_m2": 33.1, "lowest_plasma_frequency_eV": 2.13, "highest_plasma_frequency_eV": 2.63, "resistivity_times_mean_free_path_along_best_axis_1e-16_ohm_m2": 27.7, "resistivity_times_mean_free_path_along_worst_axis_1e-16_ohm_m2": 36.7, "spin_polarisation_of_current_percent": 15}, "ground_state": {"method": "r²SCAN", "program": "dft", "energy_above_hull_meV_per_atom": 14, "magnetic_order": "ferromagnetic", "kind_of_order_is_decided_in_this_method": false}, "notes_on_the_results": {"notes": ["The plasma frequency is 2.13 eV in the ab plane and 2.63 along c, with a root mean square of 2.31.", "The resistivity times λ is 36.7 × 10⁻¹⁶ Ω m² in the ab plane and 27.7 along c, with a harmonic mean of 33.1.", "The mean plasma frequency is 1.75 eV for the majority spin and 1.50 eV for the minority spin, which add in squares. In these sums the two spins have 0.29 and 0.24 states per eV and atom, with root-mean-square velocities of 3.46 and 3.26 × 10⁵ m/s. With one relaxation time, the current's spin polarisation is 15%, in favour of the majority spin.", "The remaining notes are on the crystal's structure and ground state.", "The magnetic order is undecided, since the lowest states are too close to rank with confidence. DFT often gives a metal weak moments that the real one lacks, so this one's may not be real."]}, "run_times": {"this_property": ["r²SCAN single point with band energies, 7 runs (16 atoms, 200 k-points, spin-polarised): from 42 s (bands at 22 k-points) to 2.2 min (bands at 320 k-points) on 16 vCPUs (AMD EPYC), summing to 10 min.", "BoltzTraP2, band interpolation and Boltzmann transport, 4 runs (16 atoms): from 3 s (19 bands, 22 irreducible k-points) to 5 s (20 bands, 301 irreducible k-points) on 4 vCPUs (AMD EPYC), summing to 15 s.", "Together these used 2.7 vCPU-hours."]}}